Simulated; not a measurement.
{"title": "The residual resistivity of TiSi2 (C54) with Ta on sites of Ti, 11.9 for each 100 of all its sites, which is 36% of its Ti sites", "composition, at.%": {"Ti": 21.4, "Si": 66.7, "Ta": 11.9}, "the perfect crystal": "TiSi2 (C54), Fddd (70)", "series": ["The residual resistivity of TiSi2 (C54) with Ta on sites of Ti", "The residual resistivity of TiSi2 (C54) with defects, about 12 for each 100 of all the crystal's sites", "The residual resistivity of silicides with Ta on sites of the other element, about 12 for each 100 of all the crystal's sites"], "method": "The Kubo–Greenwood formula, summed by our own script on the levels and velocities of plane-wave PAW DFT in VASP 6.6.1, in r²SCAN, PBEsol and LDA, all on structures that PBEsol relaxed at 400 eV on 2×2×2 k-points. Each method has one self-consistent run on each cell, on 8 other inequivalent k-points, at 400 eV, with a Gaussian smearing of 0.1 eV and the PBE PAW datasets Si, Ti_pv and Ta. The runs have no spin, and no moments were tried. A periodic cell conducts perfectly by itself, so each one's conductivity, as a mean over directions, was summed with an added scattering rate η of 0.1 to 0.5 eV (a Lorentzian's half width), and fitted to 1/(ρ + aη) + cη. The result is the cells' mean ρ, and the extrapolation is our own. The atoms are at rest, so it leaves out phonons, as well as grain boundaries, surfaces, spin–orbit coupling and localisation beyond the cell.", "structures found by": "Three supercells of different shapes each had 70 Ti and 140 Si sites. In each, 25 random Ti atoms were replaced by Ta. Each cell was shaken and relaxed on the learned potential PET-MAD, and PBEsol then relaxed its atoms and its cell. The disorder is frozen in, and wasn't annealed. We didn't calculate whether the crystal would hold so much, or would hold it in this form, so a real film may instead have other defects, clusters or a second phase.", "our tests": "We compared about 680 of our results with about 3 defects for each 100 sites, in PBEsol, with the dilute limit by another method and program, which they needn't match exactly. In hosts with ample carriers, about 530 defects with no spin gave a median of 0.99 times that limit, with four fifths between 0.78 and 1.22 times, and all between 0.3 and 2.5. Another 70 weak scatterers, whose limit is under 5 µΩ·cm, gave 0.8 to 2.3 times, and 34 that were run with spin 0.2 to 1.9. In semimetals and other hosts with few carriers, 46 gave 0.1 to 3.3 times. That leaves out the cases that we call unresolved and ten whose guests lay in another place, and no larger amount was compared. The functionals share these errors, so their spread is no bound on them.", "lab check": "This method narrowly passed its lab check on crystals. r²SCAN (or PBEsol, for three with moments) was off by a factor of 1.32 on average, where our limit for passing is 1.35, against the measured residual resistivities of 21 crystals with 2 to 26% of vacancies or solutes. It gave 0.6 to 1.3 times the measured value, but 3.5 times for one nitride whose perfect crystal is unstable. It put in the right order all ten pairs that differ only in amount, and whose measured values differ by over 20%. None had interstitials or exchanged atoms, and none was of NiAl, TiN, Ru, Mo, Rh or Ir.", "doubts": ["Some of these results are doubtful; see the notes after them."], "results": {"r²SCAN": {"the same for the perfect crystal, which should give zero, µΩ·cm": 1.1, "states at the Fermi level, per eV and atom": 0.17, "the perfect crystal's states there": 0.36}}, "the methods' range, as % of their mean": 1, "the resistivity over the number of defects for each 100 of all the sites, µΩ·cm": {"r²SCAN": 1.1}, "each element's rough share of the states at the Fermi level within the atoms' spheres, in r²SCAN, %": {"Ti": 55, "Si": 18, "Ta": 27}, "the first cell": {"vectors, Å": [[-4.776, -12.333, 4.28], [4.779, 4.104, 12.823], [-11.944, 8.22, 4.269]], "atoms, Å": [["Si", -15.56, -3.35, 10.68], ["Si", -3.57, -8.97, 6.43], ["Si", -14.33, -2.83, 12.83], ["Si", -2.36, -5.41, 8.57], ["Si", -3.56, -3.38, 6.42], ["Si", -3.57, -0.71, 6.41], ["Si", -2.39, -2.77, 8.55], ["Si", -2.39, 2.74, 8.56], ["Si", -1.24, 0.73, 6.43], ["Si", -1.22, 3.32, 6.42], ["Si", -0.02, 1.28, 8.58], ["Si", -4.74, -5.4, 12.85], ["Si", -3.54, -7.47, 10.68], ["Si", -3.57, -4.81, 10.69], ["Si", -2.37, -6.88, 12.83], ["Si", -2.41, -1.35, 12.82], ["Si", -1.21, -3.41, 10.68], ["Si", -1.24, -0.74, 10.67], ["Si", -0.05, -2.82, 12.84], ["Si", 0.0, 2.77, 12.82], ["Si", 1.22, 0.76, 10.67], ["Si", 1.22, 3.37, 10.71], ["Si", 2.39, 1.35, 12.83], ["Si", -2.38, -5.48, 17.09], ["Si", -1.19, -7.52, 14.96], ["Si", -1.22, -4.86, 14.94], ["Si", -4.8, -11.0, 4.27], ["Si", -4.77, -5.41, 4.25], ["Si", 1.2, -3.33, 14.96], ["Si", 1.22, -0.74, 14.98], ["Si", -2.34, -6.9, 4.26], ["Si", -2.41, -1.36, 4.28], ["Si", -1.22, -3.36, 2.16], ["Si", -1.22, -0.76, 2.12], ["Si", -11.94, 5.42, 8.54], ["Si", -4.78, -9.53, 8.53], ["Si", -5.95, 0.71, 6.42], ["Si", -5.98, 3.36, 6.39], ["Si", -4.78, 1.31, 8.56], ["Si", -9.51, -5.42, 12.84], ["Si", -3.58, 4.88, 6.41], ["Si", -8.36, -4.81, 10.69], ["Si", -2.39, 5.43, 8.58], ["Si", -7.13, -1.35, 12.82], ["Si", -5.96, -3.37, 10.69], ["Si", -5.97, -0.71, 10.68], ["Si", -4.78, -2.77, 12.82], ["Si", -4.78, 2.77, 12.82], ["Si", -3.58, 0.71, 10.69], ["Si", -3.56, 3.35, 10.71], ["Si", -2.41, 1.33, 12.82], ["Si", -2.43, 6.89, 12.8], ["Si", -1.22, 4.84, 10.71], ["Si", -6.0, -4.86, 14.94], ["Si", 0.03, 5.4, 12.8], ["Si", -4.78, -1.34, 17.09], ["Si", -3.56, -3.37, 14.93], ["Si", -3.6, -0.74, 14.94], ["Si", -2.39, -2.78, 17.09], ["Si", -7.18, -1.3, 4.26], ["Si", -1.2, 0.77, 14.95], ["Si", -1.18, 3.37, 14.96], ["Si", -4.74, -2.79, 4.26], ["Si", -4.78, 2.78, 4.29], ["Si", -3.57, 0.7, 2.14], ["Si", -8.34, -9.0, 6.41], ["Si", -2.41, 1.32, 4.27], ["Si", -7.19, -5.4, 8.53], ["Si", -5.99, -7.45, 6.4], ["Si", -5.96, -4.85, 6.44], ["Si", -4.75, -6.93, 8.56], ["Si", -4.75, -1.32, 8.57], ["Si", -8.38, 4.82, 6.41], ["Si", -8.38, 7.44, 6.41], ["Si", -7.18, 5.37, 8.55], ["Si", -11.93, -1.3, 12.85], ["Si", -10.71, -3.35, 10.67], ["Si", -10.74, -0.73, 10.66], ["Si", -9.53, -2.78, 12.83], ["Si", -9.55, 2.77, 12.82], ["Si", -8.32, 0.73, 10.67], ["Si", -8.36, 3.37, 10.69], ["Si", -7.15, 1.34, 12.82], ["Si", -7.16, 6.95, 12.82], ["Si", -5.97, 4.84, 10.71], ["Si", -5.92, 7.48, 10.7], ["Si", -4.75, 5.41, 12.8], ["Si", -9.57, -1.35, 17.09], ["Si", -8.36, -3.4, 14.96], ["Si", -8.36, -0.79, 14.95], ["Si", -7.19, -2.79, 17.09], ["Si", -7.15, 2.77, 17.09], ["Si", -5.95, 0.73, 14.93], ["Si", -5.97, 3.36, 14.96], ["Si", -4.77, 1.35, 17.09], ["Si", -9.53, 2.81, 4.27], ["Si", -3.59, 4.8, 14.96], ["Si", -3.58, 7.52, 14.95], ["Si", -7.17, 1.28, 4.27], ["Si", -11.94, -5.42, 8.52], ["Si", -10.77, -7.46, 6.43], ["Si", -10.72, -4.85, 6.42], ["Si", -9.55, -6.91, 8.52], ["Si", -9.55, -1.34, 8.55], ["Si", -8.4, -3.37, 6.43], ["Si", -8.38, -0.73, 6.41], ["Si", -7.18, -2.79, 8.58], ["Si", -7.16, 2.77, 8.58], ["Si", -13.11, 0.73, 10.69], ["Si", -1.17, -4.82, 6.42], ["Si", -11.96, 1.36, 12.82], ["Si", -0.03, -1.33, 8.54], ["Si", -10.77, 4.81, 10.68], ["Si", -10.75, 7.46, 10.71], ["Si", -9.56, 5.38, 12.82], ["Si", 2.43, 2.8, 8.58], ["Si", -8.36, 8.97, 10.71], ["Si", -13.12, -0.7, 14.96], ["Si", -7.16, 9.56, 12.82], ["Si", -0.01, -5.46, 12.83], ["Si", -10.77, 0.73, 14.98], ["Si", -10.78, 3.34, 14.94], ["Si", -9.57, 1.32, 17.09], ["Si", -9.53, 6.9, 17.11], ["Si", -8.34, 4.83, 14.93], ["Si", -8.38, 7.49, 14.94], ["Si", -7.16, 5.41, 17.12], ["Si", -7.18, 10.99, 17.09], ["Si", -5.95, 8.99, 14.94], ["Si", -10.77, -0.74, 19.21], ["Si", -9.53, 5.44, 4.26], ["Si", -14.33, -1.3, 8.52], ["Si", -8.36, 0.77, 19.23], ["Si", -13.11, -0.74, 6.42], ["Si", -11.9, -2.8, 8.52], ["Si", -11.94, 2.76, 8.55], ["Si", -10.76, 0.7, 6.42], ["Si", -10.76, 3.36, 6.44], ["Si", -9.58, 1.3, 8.57], ["Si", -9.58, 6.88, 8.53], ["Ti", -1.19, -6.17, 10.69], ["Ti", -2.39, -8.23, 8.55], ["Ti", -1.19, 2.05, 10.69], ["Ti", -2.39, 0.0, 8.55], ["Ti", -3.59, -6.17, 14.96], ["Ti", -1.19, -2.05, 14.96], ["Ti", -2.39, -4.12, 12.82], ["Ti", -3.59, -2.05, 2.13], ["Ti", -5.97, -10.28, 6.41], ["Ti", 2.39, 4.1, 12.82], ["Ti", -1.19, -2.06, 6.4], ["Ti", -2.39, -4.12, 4.29], ["Ti", -3.59, 6.15, 10.68], ["Ti", -5.97, -2.06, 14.97], ["Ti", -7.16, -4.12, 12.81], ["Ti", -3.58, 2.05, 14.96], ["Ti", -4.77, -0.01, 12.81], ["Ti", -2.38, 4.1, 12.84], ["Ti", -8.36, -6.17, 6.4], ["Ti", -3.59, 2.06, 6.41], ["Ti", -4.78, -0.01, 4.28], ["Ti", -3.58, -2.06, 10.69], ["Ti", -4.78, -4.11, 8.55], ["Ti", -10.75, -2.06, 14.95], ["Ti", -8.36, 2.05, 14.96], ["Ti", -7.16, 4.1, 12.82], ["Ti", -8.36, -2.05, 19.23], ["Ti", -4.78, 8.21, 12.83], ["Ti", -10.75, -2.05, 6.4], ["Ti", -4.78, 4.11, 17.1], ["Ti", -7.16, 4.11, 4.27], ["Ti", -8.36, -2.05, 10.7], ["Ti", -9.55, -4.12, 8.55], ["Ti", -5.96, 2.05, 10.69], ["Ti", -7.16, -0.01, 8.54], ["Ti", 0.0, -4.11, 8.55], ["Ti", -8.35, 10.27, 14.96], ["Ti", -9.56, 8.22, 12.81], ["Ti", -10.75, 2.05, 19.23], ["Ti", -11.94, 0.0, 17.1], ["Ti", -13.13, 2.06, 6.41], ["Ti", -10.76, 6.16, 6.4], ["Ti", -10.74, 2.05, 10.69], ["Ti", -11.95, -0.01, 8.55], ["Ti", -9.55, 4.1, 8.55], ["Ta", 0.01, 4.11, 8.55], ["Ta", 0.01, -0.01, 12.82], ["Ta", -3.58, -6.16, 6.41], ["Ta", -4.77, -8.23, 4.27], ["Ta", 1.19, 2.06, 6.42], ["Ta", -0.01, -0.01, 4.28], ["Ta", -4.78, 4.1, 8.55], ["Ta", -1.19, 6.16, 14.95], ["Ta", -4.78, -4.12, 17.09], ["Ta", -5.97, -2.06, 6.41], ["Ta", -7.17, -4.11, 4.28], ["Ta", -5.97, -6.16, 10.7], ["Ta", -7.16, -8.23, 8.55], ["Ta", -11.94, -4.12, 12.83], ["Ta", -9.55, 0.0, 12.82], ["Ta", -5.97, 6.16, 14.96], ["Ta", -7.16, -0.01, 17.09], ["Ta", -8.36, 2.05, 6.42], ["Ta", -5.98, 6.17, 6.41], ["Ta", 1.19, -2.06, 10.7], ["Ta", -9.55, 4.1, 17.08], ["Ta", -7.16, 8.22, 17.09], ["Ta", -13.13, -2.06, 10.68], ["Ta", -14.33, -4.11, 8.54], ["Ta", -8.36, 6.17, 10.68]]}, "notes_on_the_results": {"doubts": ["In r²SCAN, PBEsol and LDA a higher range of η moves the value by over 20%.", "The perfect crystal should give zero, but gives 1.4 µΩ·cm in PBEsol and 1.4 µΩ·cm in LDA, as the fit can take low transitions between a crystal's own bands for scattering. This value may be too high by about as much."]}, "run_times": ["relaxations with the learned potential PET-MAD, and not DFT, 4 runs (210 atoms): 32 to 34 s each on 4 vCPUs (AMD EPYC, Intel Xeon).", "PBEsol relaxation, in VASP, 4 runs (210 atoms): 601 to 1,438 s each on 32 vCPUs (AMD EPYC, Intel Xeon).", "r²SCAN single point with optical matrix elements, in VASP, 6 runs (210 atoms): 2,177 to 2,955 s each on 32 vCPUs (AMD EPYC, Intel Xeon).", "PBEsol single point with optical matrix elements, in VASP, 6 runs (210 atoms): 1,251 to 2,320 s each on 32 vCPUs (AMD EPYC, Intel Xeon).", "LDA single point with optical matrix elements, in VASP, 6 runs (210 atoms): 875 to 2,069 s each on 32 vCPUs (AMD EPYC, Intel Xeon)."]}